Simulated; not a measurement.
{"formula": "AlAsSe3", "space_group": "C2/m", "property": "spin–orbit splittings at the band edges", "method": {"name": "r²SCAN with spin–orbit coupling", "program": "dft", "known_error": "In our tests on 11 semiconductors with no atom heavier than tellurium, r²SCAN's split-off energies were typically 5% under the measured ones (in Carrier and Wei, arXiv:cond-mat/0403409), while its gaps are usually too narrow, and its spin splittings have had only one test against measurement (Sakano et al., arXiv:1205.3005)."}, "notes": ["The bands, and so the gap, were made self-consistent with spin–orbit coupling, with no atom moved.", "The crystal has an inversion, which with time reversal keeps every level twofold, so no band's spins are split.", "Coordinates of k are in the reciprocal axes of the conventional cell."], "caution": "The crystal's structure or ground state is in some doubt; see the notes after the results.", "structure": {"cell": {"a": 17.169, "b": 3.52, "c": 10.096, "beta": 119.74}, "sites": [["Al", "4i", 0.1634, 0, 0.4056], ["As", "4i", 0.4473, 0, 0.2508], ["Se", "4i", 0.1409, 0, 0.9237], ["Se", "4i", 0.3017, 0, 0.3954], ["Se", "4i", 0.4249, 0, 0.7931]], "relaxed_in": "r²SCAN+rVV10", "starting_structure": "a calculated one from the Alexandria database"}, "values": {"r²SCAN_gap_without_the_coupling_eV": 1.05, "r²SCAN_gap_with_the_coupling_eV": 1.05, "valence_top_at": "zone-boundary point k = (1, 0, −0.5)", "conduction_bottom_at": "zone-boundary point k = (1, 0, −0.5)", "valence_spin_splitting_meV": 0, "valence_spin_splitting_coefficient_α_eV_Å": 0, "conduction_spin_splitting_meV": 0, "conduction_spin_splitting_coefficient_α_eV_Å": 0}, "ground_state": {"method": "r²SCAN+rVV10", "program": "dft", "energy_above_hull_meV_per_atom": 82, "magnetic_order": "none"}, "notes_on_the_results": {"notes": ["Without the coupling, neither edge is a threefold level that lies clear of the other bands, so no split-off energy is given.", "The remaining notes are on the crystal's structure and ground state.", "At its size, the gap in r²SCAN+rVV10 is typically 20 to 40% too narrow, by our tests, and can be under half the real one."]}, "run_times": {"this_property": ["r²SCAN single point, 2 runs (10 atoms): 8 s (40 k-points) and 17 s (144 k-points) on 4 vCPUs (AMD EPYC).", "r²SCAN single point with band energies, 4 runs (10 atoms, 40 k-points): from 10 s (bands at 19 k-points) to 19 s (bands at 61 k-points) on 4 vCPUs (AMD EPYC), summing to 51 s.", "r²SCAN+SOC single point with band energies (10 atoms, 40 k-points, with a search for the band edges over many further k-points): 10 s on 16 vCPUs (AMD EPYC).", "Together these used 7.7 vCPU-minutes."]}}